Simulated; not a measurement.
{"formula": "CaV2O6", "space_group": "C2/m", "property": "a calculation that gave no result", "of": {"calculation": "a search for hops corrected in HSE06", "settings": {"ion": "Ca", "by": "vacancy", "directions": 1}}, "method": {"name": "a search for hops corrected in HSE06, for the crystal as relaxed in r²SCAN", "program": "dft"}, "notes": ["The remaining notes are on the crystal's structure and ground state.", "In our tests on thirteen oxides of pentavalent V, the gap in r²SCAN was from 13% narrower than the measured one to 30% wider, and more often wider."], "caution": "The crystal's structure or ground state is in some doubt; see the notes after the results.", "structure": {"cell": {"a": 10.114, "b": 3.636, "c": 7.131, "beta": 103.5}, "sites": [["Ca", "2a", 0, 0, 0], ["V", "4i", 0.2362, 0, 0.6712], ["O", "4i", 0.0902, 0, 0.7284], ["O", "4i", 0.246, 0, 0.3964], ["O", "4i", 0.3601, 0, 0.874]], "relaxed_in": "r²SCAN", "starting_structure": "a calculated one from the Materials Project"}, "ground_state": {"method": "r²SCAN", "program": "dft", "energy_above_hull_meV_per_atom": 0, "magnetic_order": "none"}, "notes_on_the_results": {"notes": ["No barrier is given for Ca by vacancies, since HSE06's saddle wasn't reached in 10 steps. The search ran in the learned potential PET-MAD, in a supercell of 54 atoms that repeats every 9.5 Å, with the crystal's lattice held. The vacancy is made by removing Ca²⁺, against a uniform background charge. The lattice is r²SCAN's, and HSE06's own could give another barrier. r²SCAN by the DFT code ran first, and put the saddle that seems to limit the path at 1.13 eV, with no correction for the cell's size. That isn't HSE06's value. Energies are counted from the vacancy's lowest form, and the potential's values, in the same supercell, are in brackets. Those come from structures that the potential relaxed and DFT didn't. The hop calculated in HSE06 is one of 3.64 Å along b, with its saddle at 1.23 eV (0.99). DFT's steps broke off before they had settled the saddle at 1.23 eV, so that energy is only the last step's, and is no result. The potential's own energies, on structures that it relaxed and DFT didn't, give 0.99 eV in this supercell. Taken as they stand, DFT's give a path along b at 1.23 eV. That figure comes from a run that broke down, so it is no result. The potential's own figures are also in doubt, since the top of a hop that may decide the barrier changes from 0.99 to 0.57 eV between supercells of 54 and 324 atoms. So large a fall of the potential's barrier probably isn't an effect of the cell's size. In 16 of 18 such falls that we tested, the saddle had slid off as it was relaxed again in the larger cell. Within one search, any second potential only recalculates the energies, with no atom moved, and its figures aren't given here.", "The remaining notes are on the crystal's structure and ground state.", "Only estimates put some other structures of this formula higher, so one may still be lower. They rest partly on stored DFT results in the DFT code's r²SCAN and the DFT code's r²SCAN+rVV10, shifted by a fit to the scale of the DFT code's r²SCAN, and partly on a structure that a learned potential relaxed, and DFT didn't."]}, "run_times": {"this_calculation": ["HSE06 single point, 14 runs: from 8 s (9 atoms, 30 k-points) to 28 s (53 atoms, 1 k-point, charged cell) on 16 vCPUs (AMD EPYC), summing to 5.7 min.", "r²SCAN single point, 5 runs: from 6 s (9 atoms, 30 k-points) to 13 s (53 atoms, 1 k-point, charged cell) on 4 vCPUs (AMD EPYC), summing to 53 s.", "The learned potential PET-MAD, relaxations and nudged elastic bands for a vacancy's hops (53 atoms, at least 2 paths, minima and saddles relaxed again with 323 atoms): 4.7 min on 16 vCPUs (AMD EPYC).", "The learned potential PET-MAD, finite-difference Hessian to precondition DFT's steps, 2 runs (53 atoms): 27 to 31 s each on 4 vCPUs (AMD EPYC).", "Together these used 2.9 vCPU-hours."]}}